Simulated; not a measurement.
{"material": "amorphous C₅₅H₄₅ at 2.090 g/cm³", "family": "covalent amorphous films", "design": {"base": "C", "second": "H", "second_percent": 45, "third": null, "third_percent": 0, "fourth": null, "fourth_percent": 0, "packing": 88}, "nominal_atomic_percent": {"C": 55.0, "H": 45.0}, "method": "One cell of this glass, which learned potentials quenched from the melt and DFT then relaxed. One cell's values scatter about the glass's. Springs hindered gas molecules from forming while it was hot, and where there is Si they also hinder any O from bonding to C or H. The density is an input. So fast a quench leaves far more dangling bonds than a real film has, and the composition may really crystallise or unmix. VASP then calculated the cells in r²SCAN+rVV10 at one k-point, without spin. A cell counts as relaxed if no force is over 0.15 eV/Å. A learned potential proposes how the ions follow a strain or a field, and directions in which it slides are pinned. That can leave one cell's modulus a fifth too high. The moduli are Voigt's averages, an upper bound. Neighbours are counted within 0.4 Å of the sum of their covalent radii but not across four-membered rings, and their means are over the atoms other than hydrogen. The mean bond length averages each kind of bond's median, and leaves out bonds to hydrogen. The formation energy is from the elements' crystals and molecules, whose runs had their own cutoff and k-meshes, with no correction. The electrons' responses are plain r²SCAN's. The spectrum is of independent electrons on a finer mesh, with the empty bands raised by HSE06's shift. The index is at 633 nm, from ε∞ in a finite field, with that spectrum's dispersion. A defect's absorption can pull a cell's index below √ε∞.", "check_against_measurements": {"summary": "Against measurements on deposited films, at their measured densities, this method's mean error, and its root-mean-square error in a change, were: Young's modulus 15% high and 31% (9 cases, and 4 with no value); index 31% high and 76% (10 cases, and 7 with no value); dielectric constant κ 4% low and 23% (13 cases, and 1 with no value). Over amorphous materials of all sorts, they were 1% high and 2% for 50 bond lengths, and 1% high and 13% for 53 coordination numbers. The index did no better than predicting no change. No formation energy or thermal conductivity was compared.", "properties": {"Young's modulus": {"bar": "missed, with an error in a change of 31%, against a bar of 22% and 143% for predicting no change", "least_change_taken_as_resolved": "37%"}, "dielectric constant κ": {"bar": "missed, with an error in a change of 23%, against a bar of 15% and 40% for predicting no change", "least_change_taken_as_resolved": "27%"}, "mean bond length": {"bar": "missed, with an error in a change of 2.7% among films, against a bar of 2% and 22% for predicting no change", "least_change_taken_as_resolved": "4%"}, "mean coordination number": {"bar": "missed, with an error in a change of 13% (15% among films), against a bar of 10% and 69% for predicting no change", "least_change_taken_as_resolved": "17%"}}, "failed": {"refractive index": "an error in a change of 76%, against a bar of 3.5% and 18% for predicting no change"}}, "atoms_in_the_cell": {"C": 81, "H": 66}, "density_g_per_cm3": 2.09, "youngs_modulus_gpa": 222.585, "mean_coordination": 3.531, "mean_bond_length_angstrom": 1.485, "formation_energy_ev_per_atom": 0.146, "pressure_gpa": 16.08, "bulk_modulus_gpa": 175.388, "shear_modulus_gpa": 86.375, "electronic_dielectric_constant": 6.09, "hse06_gap_between_levels_at_gamma_ev": 2.043, "failures": [], "structure_from_the_learned_potential": {"cubic_cell_side_angstrom": 9.382, "positions_angstrom": {"C": [[1.962, 7.738, 6.97], [0.74, 0.98, 0.049], [5.291, 3.857, 6.453], [1.464, 8.084, 0.297], [0.063, 1.87, 3.973], [1.177, 0.736, 6.492], [1.509, 1.377, 1.292], [2.329, 1.281, 5.632], [2.675, 7.685, 5.793], [6.854, 7.488, 8.379], [5.595, 2.574, 6.598], [1.448, 8.977, 7.428], [0.375, 3.783, 2.364], [5.067, 8.398, 0.37], [2.732, 4.334, 8.373], [1.566, 0.32, 2.396], [7.516, 4.849, 1.352], [0.21, 3.929, 6.026], [5.51, 6.792, 8.157], [1.226, 9.133, 8.771], [2.862, 0.361, 3.148], [6.065, 2.168, 8.922], [2.197, 6.122, 2.138], [2.204, 5.046, 3.188], [7.432, 8.55, 1.306], [0.489, 0.504, 3.438], [8.814, 2.94, 3.148], [4.631, 3.469, 3.249], [2.798, 3.519, 1.384], [1.341, 7.218, 2.663], [7.479, 3.255, 3.266], [7.362, 8.033, 7.012], [7.431, 7.204, 1.89], [7.224, 1.148, 4.669], [3.403, 1.269, 6.678], [4.076, 9.298, 1.063], [6.974, 8.014, 4.254], [5.198, 5.645, 4.074], [1.173, 8.358, 1.73], [9.05, 5.34, 6.266], [5.168, 5.7, 9.122], [6.979, 6.968, 3.197], [5.265, 2.254, 3.766], [7.151, 9.283, 3.8], [3.961, 8.996, 2.513], [8.039, 2.693, 7.51], [4.548, 4.392, 4.271], [2.377, 4.464, 0.285], [4.645, 1.632, 5.992], [7.659, 3.803, 0.339], [4.15, 1.41, 0.957], [7.016, 4.55, 2.65], [6.536, 8.609, 0.077], [6.611, 2.287, 3.92], [3.437, 6.584, 5.456], [2.637, 5.41, 7.414], [8.434, 2.952, 6.047], [4.448, 1.451, 4.664], [7.127, 0.225, 2.338], [4.461, 6.724, 4.499], [6.95, 2.548, 0.624], [9.283, 6.222, 5.094], [2.783, 2.085, 0.857], [6.653, 7.593, 5.718], [4.067, 4.21, 5.682], [1.731, 6.82, 9.2], [7.657, 6.186, 0.981], [9.167, 0.535, 6.022], [8.59, 1.629, 5.204], [3.324, 5.397, 6.205], [4.867, 1.682, 9.114], [8.294, 3.783, 8.528], [6.637, 2.111, 7.558], [6.441, 5.673, 3.381], [1.687, 5.686, 0.765], [1.889, 3.718, 2.615], [7.911, 6.582, 8.959], [2.029, 6.624, 7.846], [4.258, 3.928, 1.888], [3.108, 0.946, 4.353], [4.615, 7.975, 8.382]], "H": [[7.808, 1.052, 2.212], [4.113, 5.727, 9.314], [7.602, 3.489, 5.6], [0.107, 8.49, 1.687], [4.707, 7.719, 4.199], [8.83, 7.194, 5.181], [6.713, 0.188, 9.006], [0.617, 5.477, 0.868], [6.642, 6.509, 5.692], [0.866, 9.339, 4.287], [8.879, 7.072, 8.861], [9.1, 4.463, 8.318], [3.211, 6.489, 1.969], [0.19, 3.635, 1.302], [5.03, 7.504, 0.996], [3.149, 8.998, 0.588], [4.3, 5.006, 1.928], [0.956, 6.401, 4.991], [7.927, 5.717, 8.331], [4.897, 9.161, 3.031], [3.734, 7.94, 2.636], [7.981, 5.273, 6.468], [8.62, 0.456, 6.939], [2.185, 2.936, 3.311], [5.421, 6.416, 7.15], [0.73, 3.929, 5.076], [5.417, 4.703, 8.773], [9.069, 0.85, 0.305], [0.123, 5.797, 7.134], [8.4, 8.751, 0.86], [3.36, 3.508, 8.087], [7.236, 9.095, 7.063], [1.511, 5.262, 3.975], [6.162, 0.663, 2.113], [3.383, 3.374, 5.708], [5.909, 4.639, 6.863], [6.745, 1.052, 7.346], [9.05, 8.962, 5.533], [0.061, 4.812, 2.522], [0.95, 3.664, 6.783], [3.119, 1.972, 7.447], [6.614, 0.9, 5.525], [3.428, 0.294, 7.154], [5.621, 7.902, 5.872], [3.571, 7.778, 8.349], [1.737, 7.556, 3.616], [4.41, 1.22, 8.279], [4.862, 8.745, 7.651], [4.94, 3.619, 1.116], [8.894, 5.757, 4.195], [2.069, 2.335, 5.517], [0.768, 1.861, 8.803], [4.671, 1.762, 1.835], [7.722, 1.783, 0.699], [8.428, 7.849, 6.976], [9.013, 9.313, 3.155], [0.869, 2.128, 1.689], [3.173, 5.049, 3.669], [8.673, 1.883, 7.861], [5.648, 5.822, 0.693], [2.641, 2.181, 9.169], [1.103, 1.602, 7.153], [2.763, 8.549, 5.169], [0.36, 6.804, 2.872], [6.427, 2.559, 1.559], [0.977, 2.339, 4.295]]}}, "structure_relaxed_by_dft": {"cubic_cell_side_angstrom": 9.382, "positions_angstrom": {"C": [[1.929, 7.733, 6.982], [0.758, 0.986, 0.077], [5.327, 3.868, 6.504], [1.451, 8.075, 0.308], [0.056, 1.861, 3.968], [1.166, 0.739, 6.501], [1.545, 1.364, 1.32], [2.325, 1.286, 5.642], [2.625, 7.675, 5.781], [6.85, 7.48, 8.357], [5.605, 2.577, 6.63], [1.436, 8.975, 7.441], [0.381, 3.759, 2.342], [5.065, 8.404, 0.348], [2.748, 4.332, 8.392], [1.579, 0.3, 2.413], [7.569, 4.841, 1.358], [0.209, 3.936, 6.013], [5.497, 6.806, 8.131], [1.219, 9.132, 8.791], [2.876, 0.34, 3.168], [6.091, 2.17, 8.928], [2.176, 6.12, 2.151], [2.164, 5.051, 3.204], [7.458, 8.547, 1.276], [0.495, 0.491, 3.458], [8.802, 2.93, 3.128], [4.619, 3.463, 3.291], [2.818, 3.522, 1.414], [1.318, 7.211, 2.673], [7.464, 3.259, 3.252], [7.36, 8.027, 6.989], [7.446, 7.199, 1.861], [7.229, 1.138, 4.655], [3.393, 1.293, 6.704], [4.093, 9.312, 1.063], [6.946, 8.024, 4.223], [5.15, 5.674, 4.035], [1.167, 8.356, 1.744], [9.018, 5.334, 6.253], [5.138, 5.728, 9.115], [6.953, 6.978, 3.159], [5.252, 2.236, 3.789], [7.165, 9.285, 3.782], [3.981, 9.002, 2.513], [8.059, 2.695, 7.511], [4.579, 4.388, 4.295], [2.39, 4.459, 0.305], [4.641, 1.648, 6.019], [7.706, 3.792, 0.353], [4.187, 1.423, 0.984], [7.034, 4.561, 2.644], [6.543, 8.597, 0.057], [6.597, 2.284, 3.915], [3.401, 6.595, 5.448], [2.641, 5.409, 7.425], [8.441, 2.948, 6.045], [4.459, 1.417, 4.694], [7.159, 0.228, 2.311], [4.436, 6.746, 4.477], [6.984, 2.539, 0.625], [9.248, 6.218, 5.082], [2.815, 2.084, 0.886], [6.645, 7.594, 5.69], [4.123, 4.227, 5.721], [1.715, 6.811, 9.214], [7.674, 6.181, 0.955], [9.163, 0.531, 6.019], [8.588, 1.626, 5.198], [3.335, 5.411, 6.22], [4.882, 1.716, 9.133], [8.325, 3.786, 8.527], [6.656, 2.097, 7.567], [6.415, 5.686, 3.349], [1.685, 5.677, 0.773], [1.892, 3.712, 2.631], [7.894, 6.553, 8.92], [2.005, 6.619, 7.854], [4.273, 3.934, 1.903], [3.114, 0.911, 4.379], [4.616, 8.008, 8.346]], "H": [[7.849, 1.05, 2.197], [4.094, 5.823, 9.365], [7.602, 3.483, 5.603], [0.108, 8.52, 1.708], [4.719, 7.753, 4.248], [8.779, 7.189, 5.157], [6.708, 0.178, 8.981], [0.618, 5.439, 0.873], [6.636, 6.507, 5.664], [0.878, 9.341, 4.315], [8.88, 7.0, 8.779], [9.136, 4.462, 8.317], [3.197, 6.483, 1.989], [0.228, 3.577, 1.276], [5.005, 7.501, 0.961], [3.154, 9.041, 0.597], [4.31, 5.015, 1.945], [0.923, 6.409, 4.999], [7.865, 5.668, 8.312], [4.92, 9.164, 3.036], [3.758, 7.939, 2.634], [7.947, 5.244, 6.456], [8.604, 0.464, 6.933], [2.191, 2.937, 3.34], [5.41, 6.412, 7.127], [0.727, 3.939, 5.058], [5.31, 4.719, 8.745], [9.089, 0.852, 0.35], [0.076, 5.803, 7.124], [8.416, 8.723, 0.802], [3.407, 3.519, 8.118], [7.231, 9.089, 7.045], [1.42, 5.263, 3.946], [6.192, 0.653, 2.081], [3.428, 3.395, 5.753], [5.982, 4.633, 6.896], [6.783, 1.039, 7.353], [9.038, 8.951, 5.537], [0.054, 4.789, 2.464], [0.962, 3.685, 6.768], [3.092, 2.022, 7.445], [6.611, 0.888, 5.504], [3.42, 0.328, 7.2], [5.612, 7.894, 5.869], [3.567, 7.825, 8.294], [1.711, 7.546, 3.63], [4.377, 1.302, 8.298], [4.886, 8.783, 7.621], [4.962, 3.648, 1.122], [8.878, 5.743, 4.176], [2.075, 2.343, 5.51], [0.787, 1.87, 8.827], [4.732, 1.757, 1.858], [7.738, 1.755, 0.68], [8.427, 7.831, 6.953], [9.019, 9.285, 3.189], [0.919, 2.11, 1.74], [3.096, 5.074, 3.726], [8.687, 1.876, 7.86], [5.674, 5.815, 0.662], [2.674, 2.17, 9.195], [1.08, 1.607, 7.159], [2.687, 8.538, 5.151], [0.336, 6.79, 2.873], [6.455, 2.546, 1.559], [0.966, 2.339, 4.287]]}}, "run_times": ["melt and quenches on learned NEPs in LAMMPS, and an anneal on PET-MAD-S 1.6, 6 runs (146 to 147 atoms): 6,718 to 10,840 s each on 4 vCPUs (AMD EPYC, Intel Xeon).", "r²SCAN+rVV10 relaxation in VASP, 6 runs (146 to 147 atoms): 303 to 1,554 s each on 16 vCPUs (AMD EPYC, Intel Xeon).", "r²SCAN response to a field in VASP, with no result: 2,896 s on 16 vCPUs (AMD EPYC).", "r²SCAN+rVV10 elastic constants in VASP, 6 runs (146 to 147 atoms): 657 to 974 s each on 16 vCPUs (AMD EPYC).", "HSE06 levels in VASP, 4 runs (146 to 147 atoms): 58 to 349 s each on 16 vCPUs (AMD EPYC, Intel Xeon).", "r²SCAN optical spectrum in VASP, 4 runs (146 to 147 atoms): 245 to 394 s each on 16 vCPUs (AMD EPYC, Intel Xeon).", "r²SCAN response to a field in VASP, 3 runs (146 to 147 atoms): 800 to 2,838 s each on 16 vCPUs (AMD EPYC).", "a step, with no result: 2,430 s on 16 vCPUs (Intel Xeon).", "r²SCAN+rVV10 force constants in VASP, 3 runs (146 to 147 atoms): 452 to 676 s each on 16 vCPUs (AMD EPYC)."]}